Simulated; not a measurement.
{"formula": "Au", "space_group": "Fm-3m", "property": "relaxed structure and ground state", "method": {"name": "B3LYP", "program": "dft", "in_general": "The crystal is relaxed with density functional theory in a plane-wave PAW code, using B3LYP, a hybrid functional that was fitted to molecules, with a fifth of exact exchange, with spin. DFT starts from a learned potential's guess (PET-MAD or PET-OMat) where that lies near the starting structure, and from the starting structure too where the guess goes far. A few collinear magnetic orders are tried wherever a moment survives, and the relaxation keeps the starting symmetry unless such an order lowers it. All this is at 0 K, for perfectly ordered crystals, without zero-point energy, spin–orbit coupling, a Hubbard U or long-range dispersion forces. Here r²SCAN relaxes each crystal first and searches its magnetic orders. B3LYP then relaxes it again on a coarser k-mesh, and its energy is corrected to the usual mesh by the change that r²SCAN shows between the two. In HSE06, where we tested it, that leaves an error of about 2 meV per atom in an insulator, and up to 20 in a metal. Where both functionals give a crystal no moments and a gap of over 0.15 eV, and r²SCAN shows that the coarser mesh displaces its structure, that is corrected in the same way."}, "notes": ["B3LYP began from r²SCAN's result, and ran on a coarser k-mesh. Its energy is corrected to the usual mesh by the change that r²SCAN shows between the two, which in a metal leaves it uncertain by 5 to 20 meV per atom."], "structure": {"cell": {"a": 4.228}, "sites": [["Au", "4a", 0, 0, 0]], "relaxed_in": "B3LYP", "starting_structure": "a measured one from the Crystallography Open Database", "before_relaxation": {"space_group": "Fm-3m", "cell": {"a": 4.072}, "sites": [["Au", "4a", 0, 0, 0]]}}, "values": {"volume_Å3_per_atom": 18.9, "density_g_per_cm3": 17.31, "formation_energy_eV_per_atom": 0.0, "band_gap_eV": 0.0, "magnetic_order": "none"}, "measured": ["Measured at 293 K: a = 4.072 Å (Suh et al., Journal of Materials Science, 1988; COD 9013035). The relaxed volume is 11.9% larger."], "notes_on_the_results": {"notes": ["Relaxed Au: space group Fm-3m, 1 atom in the primitive cell, 18.90 Å³ per atom, 17.31 g/cm³", "Neighbours: Au has 12 Au at 2.99 Å [cuboctahedron].", "Formation energy: 0.000 eV per atom, from fcc Au (space group Fm-3m).", "Magnetism: no moments. No lower state with moments came from a search in r²SCAN.", "r²SCAN had relaxed the crystal to 17.54 Å³ per atom.", "Band gap (B3LYP): none, so it is a metal."]}, "run_times": {"this_calculation": ["r²SCAN single point, 5 runs (1 atom): from 1 s (14×14×14 k-mesh, light settings) to 3 s (14×14×14 k-mesh, spin-polarised, light settings) on 4 vCPUs, summing to 9 s.", "r²SCAN relaxation, 2 runs (1 atom): 7 s (17×17×17 k-mesh, 5 steps) and 10 s (23×23×23 k-mesh, 4 steps) on 4 vCPUs (Intel Xeon).", "B3LYP relaxation (1 atom, 14×14×14 k-mesh, 5 steps): 57 s on 16 vCPUs (AMD EPYC).", "Together these used 17 vCPU-minutes."]}}